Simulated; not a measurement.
{"formula": "Sr3Ga4", "space_group": "Immm", "property": "electric field gradients and quadrupole couplings", "method": {"name": "r²SCAN", "program": "dft", "known_error": "In our tests on 74 crystals, 83 quadrupole couplings of various elements lay typically 10% from the measured ones, and within 25% four times in five, though small ones can be far off."}, "notes": ["The gradients are for atoms at rest. Vzz is the tensor's principal value of largest size. A coupling is the size of eQVzz/h, for the isotope's tabulated quadrupole moment Q (Stone, IAEA, INDC(NDS)-0833, 2021). A site's number counts its element's sites in the structure's order."], "caution": "Some of these results are doubtful; see the notes after them.", "values": {"sites": {"Sr1": {"Vzz_1e21_V_per_m2": 0.59, "asymmetry": 0.76, "isotope": "87Sr", "quadrupole_coupling_size_MHz": 4.33, "highest_NQR_line_MHz": 0.687}, "Sr2": {"Vzz_1e21_V_per_m2": 0.27, "asymmetry": 0.55, "isotope": "87Sr", "quadrupole_coupling_size_MHz": 2.02, "highest_NQR_line_MHz": 0.328}, "Ga1": {"Vzz_1e21_V_per_m2": -3.34, "asymmetry": 0.77, "Vzz_axis": "along a", "isotope": "69Ga", "quadrupole_coupling_size_MHz": 13.8, "highest_NQR_line_MHz": 7.56}, "Ga2": {"Vzz_1e21_V_per_m2": 3.31, "asymmetry": 0.72, "Vzz_axis": "along b", "isotope": "69Ga", "quadrupole_coupling_size_MHz": 13.7, "highest_NQR_line_MHz": 7.4}}}, "structure": {"cell": {"a": 4.363, "b": 4.769, "c": 19.4}, "sites": [["Sr", "2a", 0, 0, 0], ["Sr", "4j", 0.5, 0, 0.1827], ["Ga", "4i", 0, 0, 0.4352], ["Ga", "4j", 0.5, 0, 0.3677]], "relaxed_in": "r²SCAN", "starting_structure": "a calculated one from the Alexandria database"}, "ground_state": {"method": "r²SCAN", "program": "dft", "energy_above_hull_meV_per_atom": 13, "magnetic_order": "none"}, "notes_on_the_results": {"notes": ["By Löwdin's projections, Ga1's p orbital along the axis of Vzz holds 0.75 electrons, and the two across it 0.77 each on average; Ga2's p orbital along the axis of Vzz holds 0.81 electrons, and the two across it 0.81 each on average. These counts move charge from anions to cations, so they compare only between sites with like neighbours, and to about 0.03 electron. In our tests an imbalance of under 0.2 electron followed the gradient poorly.", "At Sr1 and Sr2, a coarser mesh of k-points may change the gradient by up to a quarter, or by 0.04 × 10²¹ V/m² where it is small."]}, "run_times": {"this_property": ["r²SCAN single point with electric field gradients, 2 runs (7 atoms): 11 s (1,125 k-points) and 20 s (2,160 k-points) on 16 vCPUs (AMD EPYC).", "r²SCAN single point (7 atoms, 480 k-points): 27 s on 4 vCPUs (AMD EPYC).", "Together these used 10 vCPU-minutes."]}}